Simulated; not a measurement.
{"formula": "Tl2AtBr", "space_group": "R-3m", "property": "electric field gradients and quadrupole couplings", "method": {"name": "r²SCAN+rVV10", "program": "dft", "known_error": "In our tests on 74 crystals, 83 quadrupole couplings of various elements lay typically 10% from the measured ones, and within 25% four times in five, though small ones can be far off."}, "notes": ["The gradients are for atoms at rest. Vzz is the tensor's principal value of largest size. A coupling is the size of eQVzz/h, for the isotope's tabulated quadrupole moment Q (Stone, IAEA, INDC(NDS)-0833, 2021).", "Spin–orbit coupling is left out, which can move the gradients at and beside Tl and At. In our tests it moved some heavy elements' by next to nothing, and Bi's in Bi₂Se₃ by over half.", "We haven't compared a gradient at Tl and At with measurement, so the known error doesn't cover it.", "The remaining notes are on the crystal's structure and ground state.", "Nearly all the compounds of At from which the hull is built are copies of like elements' compounds, so a missing competing phase is likelier than usual.", "Spin–orbit coupling, left out unless a result names it, is strong in At. In our r²SCAN tests it raised four astatides' formation energies by 0.2 eV per At atom, lowered KAtF₄'s by as much, and narrowed the astatides' gaps by up to 0.9 eV.", "Without spin–orbit coupling, the gap in r²SCAN+rVV10 of a halide of Tl or Pb is typically about 10% too narrow.", "With spin–orbit coupling a gap in r²SCAN+rVV10 is usually too narrow, so it needn't be nearer the real one than the gap without."], "values": {"sites": {"Tl": {"Vzz_1e21_V_per_m2": 0.64, "asymmetry": 0.0}, "At": {"Vzz_1e21_V_per_m2": 5.56, "asymmetry": 0.0}, "Br": {"Vzz_1e21_V_per_m2": -2.53, "asymmetry": 0.0, "Vzz_axis": "along c", "isotope": "79Br", "quadrupole_coupling_size_MHz": 18.9, "highest_NQR_line_MHz": 9.45}}}, "structure": {"cell": {"a": 4.874, "c": 23.142}, "sites": [["Tl", "6c", 0, 0, 0.2416], ["At", "3a", 0, 0, 0], ["Br", "3b", 0, 0, 0.5]], "relaxed_in": "r²SCAN+rVV10", "starting_structure": "a guess, made by putting other elements into another crystal's structure, with its cell estimated from like compounds, by learned potentials and a fit to DFT's volumes"}, "ground_state": {"method": "r²SCAN+rVV10", "program": "dft", "energy_above_hull_meV_per_atom": 28, "magnetic_order": "none"}, "notes_on_the_results": {"notes": ["By Löwdin's projections, Br's p orbital along the axis of Vzz holds 1.81 electrons, and the two across it 1.77 each on average. These counts move charge from anions to cations, so they compare only between sites with like neighbours, and to about 0.03 electron. In our tests an imbalance of under 0.2 electron followed the gradient poorly."]}, "run_times": {"this_property": ["r²SCAN+rVV10 single point with electric field gradients (4 atoms, 256 k-points): 8 s on 4 vCPUs (Intel Xeon).", "r²SCAN+rVV10 single point (4 atoms, 256 k-points): 10 s on 4 vCPUs (Intel Xeon).", "Together these used 72 vCPU-seconds."]}}